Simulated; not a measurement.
{"formula": "Ac4TiO4Se4", "space_group": "C2/m", "property": "refractive index and optical absorption", "method": {"name": "r²SCAN by independent particles, moved to HSE06's gap, without excitons, local fields, phonons or spin–orbit coupling", "program": "dft", "known_error": "In our tests on 54 crystals with direct gaps over 1.2 eV, it missed the refractive index measured below the gap by 3% on average, while Abbe numbers were about a quarter too high, and absorption near the edge was often only half the measured."}, "notes": ["The onsets share the error of HSE06's gap. In our tests on 150 semiconductors to which it gave 1 to 4 eV, HSE06 missed the measured gap by 0.3 eV on average, and was up to about 1 eV too narrow in ionic ones.", "Coordinates of k are in the reciprocal axes of the conventional cell."], "caution": "Some of these results are doubtful; see the notes after them.", "structure": {"cell": {"a": 17.13, "b": 4.043, "c": 10.285, "beta": 118.02}, "sites": [["Ac", "4i", 0.2251, 0, 0.3195], ["Ac", "4i", 0.4771, 0, 0.6744], ["Ti", "2a", 0, 0, 0], ["O", "4i", 0.0483, 0, 0.2067], ["O", "4i", 0.3179, 0, 0.5916], ["Se", "4i", 0.1147, 0, 0.6269], ["Se", "4i", 0.3898, 0, 0.9807]], "relaxed_in": "r²SCAN", "starting_structure": "a guess, made by putting other elements into another crystal's structure, and relaxing or resizing it with learned potentials"}, "values": {"refractive_index_at_long_wavelengths": 2.4, "electronic_permittivity": 5.77, "refractive_index_at_589_nm": 2.65, "refractive_index_at_589_nm_by_polarisation": {"at 5° from c": 2.36, "nearly perpendicular to the bc plane": 2.45, "along b": 3.09}, "birefringence_at_long_wavelengths": 0.332, "birefringence_at_589_nm": 0.738, "abbe_number": null, "onset_of_direct_absorption_at_1_per_μm_eV": 1.61, "onset_above_band_gap_eV": 0.05, "onset_of_direct_absorption_at_10_per_μm_eV": 2.25, "direct_absorption_at_589_nm_per_μm": 2.1, "efficiency_of_an_ideal_solar_cell_0.5_μm_thick_by_direct_absorption_percent": 27.7}, "ground_state": {"method": "r²SCAN", "program": "dft", "energy_above_hull_meV_per_atom": 41, "magnetic_order": "none"}, "notes_on_the_results": {"notes": ["Every transition is moved up by 0.66 eV, which makes the least direct gap 1.57 eV, as in HSE06. That is also its band gap, to within 0.02 eV.", "The transition across r²SCAN's least direct gap, at the zone-boundary point k = (1, 0, 0), is weak: its Kane energy 2|p|²/m is 0.05 eV, as a mean over polarisations. The first transition at that point whose mean Kane energy is 1 eV or more lies 0.69 eV higher.", "Some polarisation reaches 1 per μm at 1.58 eV, and at 2.84 eV all of them do, a spread of 1.26 eV. The first polarisation lies nearly perpendicular to the bc plane and the last at 8° from c, 86° apart.", "Up to 9 eV, the mean ε₂, smoothed by 0.1 eV, has peaks of 2.6 at 2.3 eV, 4.3 at 3.6 eV and 7.9 at 6.6 eV.", "Light of 589 nm lies above the direct gap, so the index there is the real part of a complex one, which we haven't tested and which can change fast with the wavelength. The mean index doesn't rise from 656 nm to 486, where it is 2.58 and 2.34, so it has no Abbe number.", "Sunlight (AM1.5G) offers 26.8 mA/cm² above the band gap of 1.56 eV, of which a film 500 nm thick on a mirror, with no reflection at its front, absorbs 23.8. With only the radiative loss of a perfect absorber with that gap, a film's efficiency would be 27.7%.", "Spin–orbit coupling, which is left out, narrows the least direct gap by 0.10 eV, and may move the onsets by as much.", "The remaining notes are on the crystal's structure and ground state.", "At its size, the gap in r²SCAN is typically 20 to 40% too narrow, by our tests, and can be under half the real one."]}, "run_times": {"this_property": ["HSE06 single point with band energies (13 atoms, 60 k-points, bands at 4 k-points): 58 s on 32 vCPUs (Intel Xeon).", "r²SCAN single point with independent-particle optics, 2 runs (13 atoms, 108 k-points): 92 s (1 k-point for the optics, 73 empty bands) and 87 min (111 empty bands, k·p interpolation between the k-points) on 4 vCPUs (Intel Xeon).", "Together these used 6.4 vCPU-hours."]}}